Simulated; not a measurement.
{"formula": "Fe(C3H6O)2(SCN)2", "space_group": "P-1", "property": "magnetic ground state among collinear orders", "method": {"name": "r²SCAN+rVV10", "program": "dft", "known_error": "On insulators without a U in our tests, it told rightly whether a magnet has a net moment or is an antiferromagnet in 124 of 135, missed measured ordered moments by 0.4 μB on average, and gave an order to 9 of 22 that really have none. Its competing phases and elements may have used any of our builds. Put on one zero, their energies agreed within 0.13 meV per atom in nine of ten, but about one magnetic run in fifty ended in another state."}, "notes": ["The moments are spins alone, and a site's is that within a sphere whose radius is about 0.4 of its atom's shortest bond.", "Without a U, the gap in r²SCAN+rVV10 of a compound with moments on an open d shell can be several times too narrow."], "caution": "Some of these results are doubtful; see the notes after them.", "values": {"magnetic_order": "ferromagnetic", "kind_of_order_is_decided_in_this_method": false, "net_moment_μB_per_formula_unit": 4.0, "magnetisation_T": 0.16, "site_moments_μB": {"Fe": 3.37}, "list_of_orders": [{"order": "spins opposed in none of the Fe–Fe pairs at 5.65 Å, none at 7.48 Å and all at 7.64 Å", "energy_meV_per_magnetic_atom": -0.2}, {"order": "spins opposed in none of the Fe–Fe pairs at 5.65 Å, all at 7.48 Å and all at 7.64 Å", "energy_meV_per_magnetic_atom": -0.1}, {"order": "spins opposed in none of the Fe–Fe pairs at 5.65 Å, all at 7.48 Å and none at 7.64 Å", "energy_meV_per_magnetic_atom": 0.0}, {"order": "parallel spins", "energy_meV_per_magnetic_atom": 0}, {"order": "spins opposed in all of the Fe–Fe pairs at 5.65 Å, none at 7.48 Å and none at 7.64 Å", "energy_meV_per_magnetic_atom": 14.2}]}, "structure": {"cell": {"a": 5.646, "b": 7.476, "c": 7.644, "alpha": 108.08, "beta": 100.25, "gamma": 96.9}, "sites": [["N", "2i", 0.24, 0.895, 0.8428], ["H", "2i", 0.0359, 0.5577, 0.7559], ["H", "2i", 0.1505, 0.6199, 0.4453], ["H", "2i", 0.1558, 0.3534, 0.6432], ["H", "2i", 0.3975, 0.5421, 0.1676], ["H", "2i", 0.406, 0.7295, 0.0651], ["H", "2i", 0.4795, 0.7825, 0.3141], ["Fe", "1a", 0, 0, 0], ["C", "2i", -0.0081, 0.4027, 0.6805], ["C", "2i", 0.103, 0.6916, 0.1941], ["C", "2i", 0.3613, 0.6854, 0.1798], ["C", "2i", 0.4136, 0.8583, 0.7847], ["O", "2i", 0.0322, 0.2313, 0.893], ["S", "2i", 0.3421, 0.1925, 0.2914]], "relaxed_in": "r²SCAN+rVV10", "starting_structure": "a measured one from the Crystallography Open Database"}, "ground_state": {"method": "r²SCAN+rVV10", "program": "dft", "energy_above_hull_meV_per_atom": 219}, "notes_on_the_results": {"notes": ["By their coarse meshes of k-points, the list's energies can be several meV off.", "Its volume ends 5% smaller than in the measured structure from which it began. The calculation leaves out thermal and zero-point expansion.", "The magnetic order is undecided, since the lowest states are too close to rank with confidence. One of them has opposed spins and no net moment, and the values are for another.", "No state is clearly lower than this one, of those found from ten collinear starts. The list's distances and energies, per Fe, are from rougher runs with fewer k-points, on the structure relaxed from parallel spins. With the full k-points, and relaxed only where that promised a gain, the best other state lies 0.2 meV per Fe lower. That is so slight that parallel spins are shown by convention. In the rougher runs, an opposed order at 0.0 meV per Fe has a gap in r²SCAN+rVV10 that is 0.07 eV wider than parallel spins'. The list leaves out further states, from +7.1 up.", "Other spin states of Fe were relaxed from the one that is given, of a net 4 μB per Fe, with any net moment held. They kept its symmetry, so another distortion could lower them. The state without spin polarisation lies 484 meV per Fe higher. The state of 2 μB lies 572 meV per Fe higher."]}}